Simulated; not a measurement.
{"material": "MoSi₂N₄ on BiI₃", "family": "stacked monolayers of unlike semiconductors", "design": {"first": "BiI3", "second": "MoSi2N4"}, "what": "The band offsets of one monolayer on another. The barrier for an electron is the second sheet's conduction edge less the first's, and for a hole the first's valence edge less the second's. Where a sheet's two faces are of different elements, the one named last faces the other sheet. A polar sheet's free structure may be given either way up. No sheet's stability was tested. Structures are Cartesian, in Å.", "method": "Each free sheet is relaxed in r²SCAN+rVV10 within its structure type, after a rough relaxation in PBEsol. Its band edges against the vacuum are HSE06's, with r²SCAN's shift by spin–orbit coupling. A slightly strained common cell, relaxed in r²SCAN+rVV10, adds the dipole that joining makes. It stands for a twisted or incommensurate stack, on which the spacing and binding depend. The sheets' mixing of states and screening of each other are left out, as are excitons, and an alloy is one ordered cell. All is in VASP, without spin polarisation.", "check_against_measurements": {"summary": "No barrier for electrons was scored against a measurement in this family. Five between dichalcogenides of Mo, W or Pt were missed by 0.07 eV on average (Baranowski 2017, Li 2021, Catanzaro 2023, Zhao 2024, Zhang 2025). The one that was found for another sheet, from MoS₂ into BN, is converted from two measurements for holes that disagree (Xing 2020, Huberich 2026), and the calculation is 1.3 eV under their mean. The barrier for holes failed its check, mostly through doubtful measurements that it missed by up to 2.8 eV, as from WSe₂ into SnS₂ (Zribi 2019). It was 0.4 to 0.5 eV too small into BN from three dichalcogenides (Ulstrup 2019, Sushko 2020, Magorrian 2022), and 0.4 too large from MoSe₂ into PbI₂ (Xiao 2020). From WS₂ into GaS it is 0.97 eV, against 0.58 for stoichiometric GaS and 0.92 for a sulphur-poor film (Lu 2021). The least change below is a guess from those misses. No binding energy was checked.", "properties": {"barrier for electrons": {"bar": "unchecked", "least_change_taken_as_resolved": "0.6 eV"}}, "failed": {"barrier for holes": "an error in a change of 1.12 eV, against a bar of 0.35 and 1.07 for predicting no change, mostly through three doubtful measurements among nine"}}, "first": {"name": "BiI3", "formula": "BiI3", "structure_type": "a honeycomb of octahedra, like BiI₃", "edges_against_the_facing_vacuum_eV": {"r2SCAN": {"valence": -6.757, "conduction": -3.831}, "HSE06": {"valence": -7.041, "conduction": -3.775}, "HSE06_with_spin_orbit_shift": {"valence": -6.792, "conduction": -4.628}}, "edges_in_this_cell's_zone": ["0.28 Å⁻¹ from Γ", "Γ"], "gap_eV": 2.164, "least_direct_gap_eV": 2.33, "vacuum_rise_from_far_to_facing_side_eV": -0.0, "before_relaxing": {"symbols": ["I", "I", "I", "Bi", "I", "I", "Bi", "I"], "cell": [[7.455266, 0.0, 0.0], [-3.727633, 6.45645, 0.0], [0.0, 0.0, 17.396724]], "positions": [[1.242544, 2.15215, 7.0], [2.485089, 0.0, 10.396724], [4.970178, -0.0, 7.0], [0.0, 4.3043, 8.698362], [2.485089, 4.3043, 10.396724], [-2.485089, 4.3043, 7.0], [3.727633, 2.15215, 8.698362], [-1.242544, 2.15215, 10.396724]]}, "relaxed": {"symbols": ["I", "I", "I", "Bi", "I", "I", "Bi", "I"], "cell": [[7.569155, 0.0, 0.0], [-3.784578, 6.555081, 0.0], [0.0, 0.0, 17.616638]], "positions": [[1.27976, 2.216609, 7.0], [2.559519, 0.0, 10.616638], [5.009636, 0.0, 7.0], [0.0, 4.370054, 8.808319], [2.504818, 4.338472, 10.616638], [-2.504818, 4.338472, 7.0], [3.784578, 2.185027, 8.808319], [-1.27976, 2.216609, 10.616638]]}}, "second": {"name": "MoSi2N4", "formula": "MoSi2N4", "structure_type": "seven planes, like MoSi₂N₄", "edges_against_the_facing_vacuum_eV": {"r2SCAN": {"valence": -5.444, "conduction": -3.516}, "HSE06": {"valence": -5.892, "conduction": -3.493}, "HSE06_with_spin_orbit_shift": {"valence": -5.893, "conduction": -3.497}}, "edges_in_this_cell's_zone": ["Γ", "K"], "gap_eV": 2.396, "least_direct_gap_eV": 2.538, "vacuum_rise_from_far_to_facing_side_eV": -0.0, "before_relaxing": {"symbols": ["N", "Si", "N", "Mo", "N", "Si", "N"], "cell": [[2.9484, 0.0, 0.0], [-1.4742, 2.553389, 0.0], [0.0, 0.0, 21.283563]], "positions": [[1.4742, 0.85113, 7.0], [0.0, 1.70226, 7.643982], [0.0, 1.70226, 9.463982], [0.0, 0.0, 10.641782], [0.0, 1.70226, 11.819581], [0.0, 1.70226, 13.639581], [1.4742, 0.85113, 14.283563]]}, "relaxed": {"symbols": ["N", "Si", "N", "Mo", "N", "Si", "N"], "cell": [[2.891217, 0.0, 0.0], [-1.445609, 2.503867, 0.0], [0.0, 0.0, 20.957404]], "positions": [[1.445609, 0.834622, 7.0], [0.0, 1.669245, 7.495911], [0.0, 1.669245, 9.231317], [0.0, -0.0, 10.478702], [0.0, 1.669245, 11.726088], [0.0, 1.669245, 13.461494], [1.445609, 0.834622, 13.957404]]}}, "alignment": "type II, with electrons in BiI₃ and holes in MoSi₂N₄, 1.33 eV apart", "barriers_from_first_into_second_eV": {"electron": 1.068, "hole": -0.835}, "stack": {"principal_strains": [[-0.0192, -0.0192], [0.0203, 0.0203]], "spacing_A": 3.534, "rigid_binding_meV_per_A2": 13.55, "rise_of_second_sheet_by_the_dipole_eV": -0.063, "before_relaxing": {"symbols": ["I", "I", "I", "Bi", "I", "I", "Bi", "I", "I", "I", "I", "Bi", "I", "I", "Bi", "I", "I", "I", "I", "Bi", "I", "I", "Bi", "I", "N", "Si", "N", "Mo", "N", "Si", "N", "N", "Si", "N", "Mo", "N", "Si", "N", "N", "Si", "N", "Mo", "N", "Si", "N", "N", "Si", "N", "Mo", "N", "Si", "N", "N", "Si", "N", "Mo", "N", "Si", "N", "N", "Si", "N", "Mo", "N", "Si", "N", "N", "Si", "N", "Mo", "N", "Si", "N", "N", "Si", "N", "Mo", "N", "Si", "N", "N", "Si", "N", "Mo", "N", "Si", "N", "N", "Si", "N", "Mo", "N", "Si", "N", "N", "Si", "N", "Mo", "N", "Si", "N", "N", "Si", "N", "Mo", "N", "Si", "N", "N", "Si", "N", "Mo", "N", "Si", "N", "N", "Si", "N", "Mo", "N", "Si", "N", "N", "Si", "N", "Mo", "N", "Si", "N", "N", "Si", "N", "Mo", "N", "Si", "N", "N", "Si", "N", "Mo", "N", "Si", "N", "N", "Si", "N", "Mo", "N", "Si", "N", "N", "Si", "N", "Mo", "N", "Si", "N"], "cell": [[12.858847, 0.0, 0.0], [-6.429422, 11.136088, 0.0], [0.0, 0.0, 27.904042]], "positions": [[2.174118, 6.168831, 7.0], [1e-06, 4.913604, 10.616638], [0.0, 2.510455, 7.0], [4.286283, 7.424059, 8.808319], [4.255306, 4.967256, 10.616638], [4.255307, 9.880861, 7.0], [2.143142, 3.712029, 8.808319], [2.174119, 8.679287, 10.616638], [-4.255304, 9.88086, 7.0], [6.429424, 8.625634, 10.616638], [6.429424, 6.222484, 7.0], [4.286282, -0.0, 8.808319], [-2.174117, 8.679286, 10.616638], [4.255306, 2.456802, 7.0], [-4.286281, 7.424058, 8.808319], [2.174118, 1.255228, 10.616638], [8.603541, 2.456802, 7.0], [6.429423, 1.201575, 10.616638], [1e-06, 9.934514, 7.0], [-2.143141, 3.712029, 8.808319], [10.684729, 1.255227, 10.616638], [-2.174117, 6.168831, 7.0], [8.572564, -1e-06, 8.808319], [8.603542, 4.967257, 10.616638], [9.446549, 2.70981, 20.904042], [8.769767, 1.14685, 20.408131], [8.769767, 1.14685, 18.672725], [10.461721, 1.34222, 17.42534], [8.769767, 1.14685, 16.177954], [8.769767, 1.14685, 14.442548], [9.446549, 2.70981, 13.946638], [9.108159, 5.64036, 20.904042], [8.431377, 4.0774, 20.408131], [8.431377, 4.0774, 18.672725], [10.123331, 4.272769, 17.42534], [8.431377, 4.0774, 16.177954], [8.431377, 4.0774, 14.442548], [9.108159, 5.64036, 13.946638], [6.739424, 3.88203, 20.904042], [6.062642, 2.31907, 20.408131], [6.062642, 2.31907, 18.672725], [7.754596, 2.51444, 17.42534], [6.062642, 2.31907, 16.177954], [6.062642, 2.31907, 14.442548], [6.739424, 3.88203, 13.946638], [4.370689, 2.1237, 20.904042], [3.693907, 0.56074, 20.408131], [3.693907, 0.56074, 18.672725], [5.385861, 0.75611, 17.42534], [3.693907, 0.56074, 16.177954], [3.693907, 0.56074, 14.442548], [4.370689, 2.1237, 13.946638], [6.401034, 6.81258, 20.904042], [5.724251, 5.24962, 20.408131], [5.724251, 5.24962, 18.672725], [7.416205, 5.444989, 17.42534], [5.724251, 5.24962, 16.177954], [5.724251, 5.24962, 14.442548], [6.401034, 6.81258, 13.946638], [4.032299, 5.05425, 20.904042], [3.355516, 3.49129, 20.408131], [3.355516, 3.49129, 18.672725], [5.04747, 3.68666, 17.42534], [3.355516, 3.49129, 16.177954], [3.355516, 3.49129, 14.442548], [4.032299, 5.05425, 13.946638], [1.663563, 3.29592, 20.904042], [0.986781, 1.73296, 20.408131], [0.986781, 1.73296, 18.672725], [2.678735, 1.92833, 17.42534], [0.986781, 1.73296, 16.177954], [0.986781, 1.73296, 14.442548], [1.663563, 3.29592, 13.946638], [12.153675, 1.537591, 20.904042], [5.047471, 11.110719, 20.408131], [5.047471, 11.110719, 18.672725], [0.31, 0.17, 17.42534], [5.047471, 11.110719, 16.177954], [5.047471, 11.110719, 14.442548], [12.153675, 1.537591, 13.946638], [6.062643, 9.743129, 20.904042], [5.385861, 8.180169, 20.408131], [5.385861, 8.180169, 18.672725], [7.077815, 8.375539, 17.42534], [5.385861, 8.180169, 16.177954], [5.385861, 8.180169, 14.442548], [6.062643, 9.743129, 13.946638], [3.693908, 7.9848, 20.904042], [3.017126, 6.421839, 20.408131], [3.017126, 6.421839, 18.672725], [4.70908, 6.617209, 17.42534], [3.017126, 6.421839, 16.177954], [3.017126, 6.421839, 14.442548], [3.693908, 7.9848, 13.946638], [1.325173, 6.22647, 20.904042], [0.648391, 4.66351, 20.408131], [0.648391, 4.66351, 18.672725], [2.340345, 4.858879, 17.42534], [0.648391, 4.66351, 16.177954], [0.648391, 4.66351, 14.442548], [1.325173, 6.22647, 13.946638], [-1.043562, 4.46814, 20.904042], [11.138502, 2.90518, 20.408131], [11.138502, 2.90518, 18.672725], [-0.02839, 3.10055, 17.42534], [11.138502, 2.90518, 16.177954], [11.138502, 2.90518, 14.442548], [-1.043562, 4.46814, 13.946638], [3.355518, 10.915349, 20.904042], [2.678736, 9.352389, 20.408131], [2.678736, 9.352389, 18.672725], [4.37069, 9.547759, 17.42534], [2.678736, 9.352389, 16.177954], [2.678736, 9.352389, 14.442548], [3.355518, 10.915349, 13.946638], [0.986783, 9.157019, 20.904042], [0.31, 7.594059, 20.408131], [0.31, 7.594059, 18.672725], [2.001954, 7.789429, 17.42534], [0.31, 7.594059, 16.177954], [0.31, 7.594059, 14.442548], [0.986783, 9.157019, 13.946638], [-1.381952, 7.39869, 20.904042], [-2.058735, 5.835729, 20.408131], [-2.058735, 5.835729, 18.672725], [-0.366781, 6.031099, 17.42534], [-2.058735, 5.835729, 16.177954], [-2.058735, 5.835729, 14.442548], [-1.381952, 7.39869, 13.946638], [7.077814, 0.951481, 20.904042], [-0.02839, 10.524609, 20.408131], [-0.02839, 10.524609, 18.672725], [1.663564, 10.719979, 17.42534], [-0.02839, 10.524609, 16.177954], [-0.02839, 10.524609, 14.442548], [7.077814, 0.951481, 13.946638], [-1.720343, 10.329239, 20.904042], [-2.397125, 8.766279, 20.408131], [-2.397125, 8.766279, 18.672725], [-0.705171, 8.961649, 17.42534], [-2.397125, 8.766279, 16.177954], [-2.397125, 8.766279, 14.442548], [-1.720343, 10.329239, 13.946638], [-4.089078, 8.57091, 20.904042], [8.092987, 7.007949, 20.408131], [8.092987, 7.007949, 18.672725], [-3.073906, 7.203319, 17.42534], [8.092987, 7.007949, 16.177954], [8.092987, 7.007949, 14.442548], [-4.089078, 8.57091, 13.946638], [2.001954, 0.365371, 20.904042], [-5.10425, 9.938499, 20.408131], [-5.10425, 9.938499, 18.672725], [-3.412297, 10.133869, 17.42534], [-5.10425, 9.938499, 16.177954], [-5.10425, 9.938499, 14.442548], [2.001954, 0.365371, 13.946638]]}, "relaxed": {"symbols": ["I", "I", "I", "Bi", "I", "I", "Bi", "I", "I", "I", "I", "Bi", "I", "I", "Bi", "I", "I", "I", "I", "Bi", "I", "I", "Bi", "I", "N", "Si", "N", "Mo", "N", "Si", "N", "N", "Si", "N", "Mo", "N", "Si", "N", "N", "Si", "N", "Mo", "N", "Si", "N", "N", "Si", "N", "Mo", "N", "Si", "N", "N", "Si", "N", "Mo", "N", "Si", "N", "N", "Si", "N", "Mo", "N", "Si", "N", "N", "Si", "N", "Mo", "N", "Si", "N", "N", "Si", "N", "Mo", "N", "Si", "N", "N", "Si", "N", "Mo", "N", "Si", "N", "N", "Si", "N", "Mo", "N", "Si", "N", "N", "Si", "N", "Mo", "N", "Si", "N", "N", "Si", "N", "Mo", "N", "Si", "N", "N", "Si", "N", "Mo", "N", "Si", "N", "N", "Si", "N", "Mo", "N", "Si", "N", "N", "Si", "N", "Mo", "N", "Si", "N", "N", "Si", "N", "Mo", "N", "Si", "N", "N", "Si", "N", "Mo", "N", "Si", "N", "N", "Si", "N", "Mo", "N", "Si", "N", "N", "Si", "N", "Mo", "N", "Si", "N"], "cell": [[12.858847, 0.0, 0.0], [-6.429422, 11.136088, 0.0], [0.0, 0.0, 28.110521]], "positions": [[2.152814, 6.183211, 7.000761], [0.004174, 4.940123, 10.68555], [-9.3e-05, 2.484819, 7.000982], [4.286015, 7.423743, 8.841585], [4.277717, 4.955238, 10.678045], [4.276841, 9.894676, 7.001334], [2.143048, 3.710521, 8.841579], [2.152625, 8.666545, 10.688145], [-4.278347, 9.89218, 7.00115], [6.430776, 8.651997, 10.687547], [6.430272, 6.197551, 7.000408], [4.286459, 0.001192, 8.841947], [-2.150805, 8.666322, 10.687862], [4.277273, 2.468895, 7.0], [8.570778, 7.425373, 8.842098], [2.152452, 1.246661, 10.686696], [8.582196, 2.469022, 7.001322], [6.423943, 1.226503, 10.681925], [-0.000777, 9.909188, 7.001861], [10.715816, 3.711177, 8.842624], [10.706377, 1.241294, 10.688892], [-2.151845, 6.18077, 7.001874], [2.144972, 11.136113, 8.842333], [8.579232, 4.949585, 10.680181], [9.446165, 2.710045, 21.110014], [8.769825, 1.146963, 20.635086], [8.769487, 1.146491, 18.895609], [10.461829, 1.342079, 17.66359], [8.771468, 1.146943, 16.431025], [8.77149, 1.147943, 14.69184], [9.44551, 2.711087, 14.217269], [9.107946, 5.640362, 21.110415], [8.431337, 4.077344, 20.634916], [8.431751, 4.077712, 18.895793], [10.123494, 4.272754, 17.6629], [8.430407, 4.077455, 16.430563], [8.431638, 4.077687, 14.692172], [9.108093, 5.641644, 14.227677], [6.739518, 3.881559, 21.109576], [6.062524, 2.318725, 20.635724], [6.062708, 2.31879, 18.895825], [7.754726, 2.514523, 17.663131], [6.062131, 2.319626, 16.430752], [6.062627, 2.318996, 14.69265], [6.739418, 3.881589, 14.213132], [4.370639, 2.123444, 21.109922], [3.693769, 0.560791, 20.635076], [3.693985, 0.561053, 18.895974], [5.385726, 0.756199, 17.662781], [3.694037, 0.56183, 16.429848], [3.69459, 0.560763, 14.689647], [4.371742, 2.124492, 14.213678], [6.400354, 6.81253, 21.109591], [5.724328, 5.249207, 20.635459], [5.724763, 5.249563, 18.895464], [7.416796, 5.445216, 17.663509], [5.72679, 5.248709, 16.431991], [5.72464, 5.249237, 14.694491], [6.400409, 6.809906, 14.216966], [4.032776, 5.053698, 21.109474], [3.355124, 3.490974, 20.634925], [3.355287, 3.491367, 18.895606], [5.047358, 3.686474, 17.663566], [3.354754, 3.489277, 16.430741], [3.355662, 3.489733, 14.692073], [4.03292, 5.053599, 14.231407], [1.66312, 3.295878, 21.109723], [0.986668, 1.732748, 20.634842], [0.986551, 1.732914, 18.89526], [2.678749, 1.928197, 17.662893], [0.986687, 1.732994, 16.429845], [0.987984, 1.732975, 14.690215], [1.663901, 3.295694, 14.214332], [-0.705396, 1.537969, 21.109948], [5.047536, 11.111074, 20.634903], [5.047354, 11.110696, 18.896098], [0.309811, 0.170038, 17.662764], [5.04707, 11.112052, 16.430262], [5.047397, 11.111739, 14.692218], [-0.704343, 1.53869, 14.215596], [6.062591, 9.742812, 21.109874], [5.386033, 8.1802, 20.634731], [5.38557, 8.179807, 18.895369], [7.077701, 8.375493, 17.66301], [5.387267, 8.179233, 16.429231], [5.386397, 8.179204, 14.689643], [6.061939, 9.744815, 14.219712], [3.693668, 7.985043, 21.109891], [3.017445, 6.421484, 20.635434], [3.016922, 6.422042, 18.895417], [4.709284, 6.617036, 17.662472], [3.015858, 6.422755, 16.431489], [3.017446, 6.4218, 14.692565], [3.695232, 7.983593, 14.217286], [1.325395, 6.226421, 21.109705], [0.648363, 4.663547, 20.634917], [0.648136, 4.663333, 18.89527], [2.340169, 4.858888, 17.662365], [0.64863, 4.663832, 16.42788], [0.648607, 4.663702, 14.688335], [1.325771, 6.226588, 14.213577], [-1.044133, 4.468302, 21.109399], [11.138001, 2.905104, 20.634958], [11.138999, 2.905081, 18.895805], [-0.028274, 3.100608, 17.66201], [11.13845, 2.903552, 16.429425], [11.137302, 2.90547, 14.691407], [-1.04708, 4.468134, 14.222545], [3.35567, 10.915886, 21.110521], [2.678255, 9.352685, 20.634445], [2.678799, 9.352421, 18.895612], [4.370593, 9.547611, 17.661676], [2.678523, 9.351667, 16.428216], [2.679223, 9.352247, 14.687302], [3.356213, 10.916225, 14.215977], [0.986621, 9.15678, 21.110318], [0.310524, 7.594032, 20.635038], [0.31052, 7.594641, 18.895659], [2.002188, 7.789824, 17.662728], [0.310244, 7.594103, 16.42968], [0.310138, 7.593846, 14.691654], [0.985114, 9.156948, 14.21797], [-1.381662, 7.399119, 21.109611], [-2.059193, 5.836003, 20.635335], [-2.059145, 5.83595, 18.895999], [-0.366455, 6.031095, 17.663087], [-2.057995, 5.837255, 16.432238], [-2.059856, 5.836786, 14.694524], [-1.381588, 7.397519, 14.215908], [7.077714, 0.951258, 21.110284], [-0.028436, 10.524407, 20.634746], [-0.028289, 10.524661, 18.895345], [1.663726, 10.719653, 17.662145], [-0.029225, 10.524341, 16.430515], [-0.028513, 10.524718, 14.691117], [7.080368, 0.952147, 14.227211], [-1.720134, 10.329421, 21.109899], [-2.396965, 8.766816, 20.634439], [-2.397025, 8.76652, 18.895703], [-0.705354, 8.961888, 17.662397], [-2.397211, 8.766429, 16.428374], [-2.398158, 8.766829, 14.687998], [-1.719541, 10.330539, 14.216913], [-4.089054, 8.570288, 21.109895], [8.092556, 7.007732, 20.635205], [8.093134, 7.008097, 18.895948], [-3.073846, 7.20407, 17.662726], [8.092545, 7.009321, 16.431272], [8.092199, 7.008158, 14.690984], [-4.09098, 8.570589, 14.216474], [2.001681, 0.364964, 21.109686], [-5.104018, 9.938277, 20.635218], [-5.104221, 9.938597, 18.895311], [-3.412203, 10.134069, 17.662127], [-5.104658, 9.937691, 16.432181], [-5.104553, 9.937081, 14.693039], [2.00133, 0.363156, 14.222842]]}}, "run_times": ["r²SCAN+rVV10 relaxation of a free sheet in VASP, on 5×5 k-points (8 atoms): 1,596 s on 16 vCPUs (Intel Xeon).", "r²SCAN and HSE06 bands of a free sheet in VASP, on 6×6 k-points (8 atoms): 216 s on 60 vCPUs (AMD EPYC).", "r²SCAN bands of a free sheet with spin–orbit coupling in VASP, on 6×6 k-points (8 atoms): 369 s on 60 vCPUs (Intel Xeon).", "r²SCAN+rVV10 relaxation of a free sheet in VASP, on 11×11 k-points (7 atoms): 274 s on 16 vCPUs (AMD EPYC).", "r²SCAN and HSE06 bands of a free sheet in VASP, on 18×18 k-points (7 atoms): 652 s on 16 vCPUs (AMD EPYC).", "r²SCAN bands of a free sheet with spin–orbit coupling in VASP, on 36×36 k-points (7 atoms): 865 s on 16 vCPUs (AMD EPYC).", "r²SCAN+rVV10 search for the stack's spacing in VASP, on 2×2 k-points (157 atoms): 3,885 s on 60 vCPUs (AMD EPYC).", "r²SCAN+rVV10 relaxation of the stack in VASP, on 2×2 k-points (157 atoms): 6,485 s on 60 vCPUs (AMD EPYC).", "r²SCAN+rVV10 energy and dipole of the stack in VASP, on 2×2 k-points (157 atoms): 3,086 s on 60 vCPUs (AMD EPYC).", "r²SCAN+rVV10 energy and dipole of the stack's lower sheet in VASP, on 2×2 k-points (24 atoms): 374 s on 60 vCPUs (AMD EPYC).", "r²SCAN+rVV10 energy and dipole of the stack's upper sheet in VASP, on 2×2 k-points (133 atoms): 2,293 s on 60 vCPUs (AMD EPYC)."]}